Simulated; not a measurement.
{"formula": "Ba2YbNbO6", "space_group": "Fm-3m", "property": "orbital make-up of the electronic states", "method": {"name": "r²SCAN, with Löwdin's projections of the states", "program": "our DFT code", "known_error": "In our tests on 61 crystals, our DFT code and VASP agreed within 0.05 eV on a centre and 1 point on a share nine times in ten, but another choice of orbitals often changes a share by 10 to 60% of itself, and typically moves a centre by 0.1 eV, or by 0.3 for an early metal's d and 0.7 for a metal's p."}, "notes": ["Our DFT code projects the states on free atoms' orbitals, made orthogonal by Löwdin's method, and our own script averages over energy, so counts and shares are approximate.", "A shell's centre is the mean energy of the middle 80% of its filled states, over all its element's atoms, and its marks are the means around their 10% and 90% points. Its count includes its share of the bonds, so a formally empty shell has one too.", "What a shell has below the lowest energy that is counted, as in the 2s bands of N, O and F, is left out, so its count can be short.", "Energies are from the valence-band top, and states are counted down to −12 eV, or −17 for Ba 5p. A shell may have gaps between its marks, so its centre is a mean and needn't be a level. Weight in a distant band can pull a mark far out, and the centre too.", "The shares of the highest filled and the lowest empty state are means over any states that are degenerate with them. Those within 0.3 eV can differ, since a flatter band nearby can outweigh that state.", "The rest of the states lies in shells that aren't named, such as most elements' outer s, or in no orbital, as between the atoms. Most metals' empty p shells aren't projected on, so their neighbours' counts and shares take in part of that weight.", "The empty d shell of Ba is projected on for the shares, and not for the counts.", "The d shells of Ba and Yb are wide enough to take in part of the neighbours' states, so their weight in the filled states can be too high.", "These states are calculated without spin–orbit coupling, which would split Ba 5p and Yb 4f.", "The remaining notes are on the crystal's structure and ground state.", "r²SCAN binds trivalent Yb too weakly, by about 0.6 eV for each Yb atom beyond its usual error, and divalent YbCl₂ by 0.4, in our tests against measurement. It also puts Yb's filled 4f levels too high, which narrows the gap of a compound of divalent Yb or closes it.", "Beside the open 4f shell of trivalent Ce, Eu or Yb, the gap in r²SCAN usually opens at the 4f levels, and was 4 to 8 times too narrow in our tests on five oxides.", "With spin–orbit coupling a gap in r²SCAN is usually too narrow, so it needn't be nearer the real one than the gap without.", "r²SCAN can choose the wrong magnetic order, or give one to a crystal that really has none."], "caution": "The crystal's structure or ground state is in some doubt; see the notes after the results.", "values": {"filled_shells": {"Ba 5p": {"electrons_per_atom": 5.9, "centre_eV": -11.28, "lower_mark_eV": -11.5, "upper_mark_eV": -10.4}, "Yb 5d": {"electrons_per_atom": 1.4, "centre_eV": -3.09, "lower_mark_eV": -8.2, "upper_mark_eV": -1.7}, "Yb 4f": {"electrons_per_atom": 13.0, "centre_eV": -1.32, "lower_mark_eV": -2.5, "upper_mark_eV": -0.3}, "Nb 4d": {"electrons_per_atom": 2.6, "centre_eV": -3.85, "lower_mark_eV": -4.6, "upper_mark_eV": -3.1}, "O 2p": {"electrons_per_atom": 5.1, "centre_eV": -2.32, "lower_mark_eV": -4.1, "upper_mark_eV": -0.9}}, "shares_within_0.3_eV_of_the_valence_band_top_percent": {"Yb 4f": 82, "O 2p": 16, "Nb 4d": 1, "the rest": 1}, "shares_within_0.3_eV_of_the_conduction_band_bottom_percent": {"Yb 4f": 91, "O 2p": 7, "Nb 4d": 1, "the rest": 1}, "shares_of_the_highest_filled_state_percent": {"Yb 4f": 65, "O 2p": 33, "Ba 5d": 1, "the rest": 1}, "shares_of_the_lowest_empty_state_percent": {"Yb 4f": 95, "O 2p": 2, "Nb 4d": 1, "the rest": 1}, "other_spins_edge_below_the_valence_band_top_eV": 0.45, "other_spins_edge_above_the_conduction_band_bottom_eV": 2.07, "top_and_bottom_have_opposite_spins": false}, "structure": {"cell": {"a": 8.4}, "sites": [["Ba", "8c", 0.25, 0.25, 0.25], ["Yb", "4a", 0, 0, 0], ["Nb", "4b", 0.5, 0.5, 0.5], ["O", "24e", 0.2624, 0, 0]], "relaxed_in": "r²SCAN", "starting_structure": "a calculated one from the Materials Project"}, "ground_state": {"method": "r²SCAN", "program": "our DFT code", "energy_above_hull_meV_per_atom": 0, "magnetic_order": "ferromagnetic", "kind_of_order_is_decided_in_this_method": false}, "notes_on_the_results": {"notes": ["The highest energy at which Ba 5p holds most of the states is −11.03 eV, and the next band begins 6.10 eV above that.", "The remaining notes are on the crystal's structure and ground state.", "A distortion to a lower symmetry strains the crystal by up to 0.2%, which is averaged out in the structure that is given."]}, "run_times": {"this_property": ["Our DFT code, r²SCAN single point with density of states, 2 runs (10 atoms, 6×6×6 k-mesh, 12×12×12 k-mesh for the density of states, spin-polarised): 31 to 34 s each on 16 vCPUs (AMD EPYC).", "Of these, the runs added for the analysis of the shells (methods run: r²SCAN) used 9.1 vCPU-minutes.", "Of these, the runs added for the analysis of the band edges (methods run: r²SCAN) used 8.3 vCPU-minutes.", "A calculation may also rest on runs that weren't added for it."]}}